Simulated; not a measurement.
{"formula": "Y3Al5O12", "space_group": "Ia-3d", "property": "a dopant's or impurity's charge states, levels and formation energy", "of": {"defect": "Ga on Y's site"}, "series": ["Guests on Y's site in Y3Al5O12 (Ia-3d)", "Ga on Y's site in different crystals"], "results": {"r²SCAN": {"method": {"name": "r²SCAN supercell at one k-point, searched from several starting structures in PBEsol, corrected for its size, and set against HSE06's band edges, with the energies of the states that are stable or nearly so from a larger supercell of 160 atoms", "program": "VASP 6.6.1 for the supercells and the alignment of the band edges, and our DFT code for the host's permittivities, gap in HSE06 and competing phases, with our own scripts for the search, the relaxations and the size correction", "known_error": "As it's run here, against 16 measured levels of s and p elements on a site (12 in Si or Ge), this method was 0.09 eV off on average, or 7% of the gap (34% at worst), where guessing mid-gap is 31% off. That passed our mark. It gave no value for 2 more. The tests of the method as it's run here weren't blind: the calculation, and our rules for which values count, were refined after results on those cases had been seen, though nothing was fitted to them. Localised holes have come out as much as 0.8 eV too deep, which for Zn in Ga₂O₃ was 108% of the measured depth. Formation energies were checked only for 8 interstitial 3d metals in Si, and were 0.43 eV (16%) from measured ones on average, and mostly too low.", "formation_energies": "They are VASP's, all lowered by 0.04 eV, which is our DFT code's difference from it on single points at a charge of 0, each with its own elements. That is because VASP's PAW files here are lighter."}, "values": {"host_band_gap_in_HSE06_eV": 6.25, "stable_charges": [1, 0, -2], "further_charges_may_be_stable": true, "transition_levels": [{"charges": "+1/0", "rests_on": "the carrier's orbital in the distorted cell without it, which avoids self-interaction", "above_valence_band_eV": 1.39, "below_conduction_band_eV": 4.87, "kind": "hole localised at the defect"}, {"charges": "0/-2", "above_valence_band_eV": 5.02, "below_conduction_band_eV": 1.23}], "formation_energy_with_fermi_level_at_valence_band_top_eV": {"+2": 0.54, "+1": 0.34, "0": 1.72, "-1": 6.82, "-2": 11.77}, "formation_energy_with_fermi_level_in_mid_gap_eV": 1.72, "growth_for_these_energies": {"favours_the_defect": "most", "chemical_potentials_from_elements_at_0_K_eV": {"Ga": -3.63, "Y": -8.43}, "in_equilibrium_with": ["solid Y₃Ga₃Al₂O₁₂ from OQMD", "solid Al₂O₃ from the Materials Project"]}, "unpaired_electrons": {"+1": 1, "0": 0, "-2": 0}, "capture_of_a_carrier": {"charge_before": 1, "captures": "electron", "zero_phonon_line_eV": 4.87, "relaxation_energy_eV": 1.35, "mean_phonon_energy_meV": 64, "huang_rhys_factor": 21.0, "classical_barrier_to_nonradiative_capture_eV": 2.28, "emission_peak_if_radiative_eV": 3.51, "emission_width_at_300_K_eV": 0.76}}, "bader_charges": {"method": "Bader's partition of r²SCAN's density in our DFT code, on VASP's structures and spins, in units of e. They are usually much smaller than formal charges.", "by_the_cell's_charge": {"0": {"guest": 1.96, "atom_that_it_replaces": 2.25, "nearest_neighbours": [{"element": "O", "count": 6, "mean_charge": -1.59, "in_the_perfect_crystal": -1.64}]}, "−2": {"guest": 0.76, "atom_that_it_replaces": 2.25, "nearest_neighbours": [{"element": "Al", "count": 2, "mean_charge": 2.56, "in_the_perfect_crystal": 2.57}, {"element": "O", "count": 8, "mean_charge": -1.65, "in_the_perfect_crystal": -1.64}]}}}, "second_code": {"method": "Our DFT code repeated the stable states in r²SCAN as single points on VASP's structures and spins, with its own PAW files and its own energies of the elements. It then searched each for a lower electronic state, with the spin free and the atoms held. The structures, the band edges, any change in a larger supercell and any hydrogen-like estimate are taken from the first calculation, so those aren't checked. For a localised carrier only the closed shell at its structure was repeated, since its energy is taken from that.", "levels_above_valence_band": {"(+1/0)": {"VASP_eV": 1.39, "dft_eV": 1.4, "difference_as_percent_of_the_gap": 0.2}, "(0/−2)": {"VASP_eV": 5.02, "dft_eV": 5.04, "difference_as_percent_of_the_gap": 0.3}}, "formation_energy_from_the_elements_in_mid_gap": {"VASP_eV": 6.56, "dft_eV": 6.52, "difference_as_percent": -0.7}, "search_by_charge": {"0": "It found no state more than 0.05 eV lower.", "−2": "It found no state more than 0.05 eV lower."}}, "g0w0": {"method": "Our DFT code ran G₀W₀ from r²SCAN, without spin–orbit coupling, on the host's own cell, with a k-mesh of 2×2×2, and on the defect's closed shells, with the supercell's 80 sites and one k-point. A closed shell's quasiparticle gives the level with the atoms held, and our own code corrects that for the cell's size, taking its charge as a point. VASP's energy of the relaxation that follows is added where an electron leaves, and subtracted where one arrives. A level that takes several electrons at once is the mean of its steps. These levels weren't converged in the cell's size or checked against measurements, and a d or f level can depend strongly on the functional from which G₀W₀ starts.", "host's_gap_eV": 7.38, "levels": {"(0/−2)": {"r²SCAN's_level_as_percent_of_HSE06's_gap": 80, "G₀W₀'s_level_above_its_valence_band_eV": 5.64, "as_percent_of_its_gap": 76, "steps": [{"from_charge": 0, "to_charge": -1, "G₀W₀'s_level_with_the_atoms_held_eV": 7.29, "r²SCAN's_relaxation_energy_eV": 1.37}, {"from_charge": -2, "to_charge": -1, "G₀W₀'s_level_with_the_atoms_held_eV": 4.08, "r²SCAN's_relaxation_energy_eV": 1.32, "change_in_a_larger_supercell_eV": -0.05}]}}}}, "HSE06": {"method": {"name": "HSE06 supercell at one k-point, with the atoms relaxed from where r²SCAN left them after a search in PBEsol, and also from where the other hybrid did, and corrected for its size, with r²SCAN's changes of energy in a larger supercell of 160 atoms", "program": "Our DFT code, after the semilocal runs in VASP 6.6.1, with our own scripts for the search, the relaxations and the size correction", "known_error": "As it's run here, against 18 measured levels of s and p elements on a site (13 in Si or Ge), this method was 0.08 eV off on average, or 9% of the gap (36% at worst), and mostly too high, where guessing mid-gap is 32% off. That passed our mark. The tests of the method as it's run here weren't blind: the calculation, and our rules for which values count, were refined after results on those cases had been seen, though nothing was fitted to them. It usually binds a localised hole less deeply than the study in r²SCAN does."}, "values": {"host_band_gap_eV": 6.28, "stable_charges": [2, 1, 0, -2], "further_charges_may_be_stable": true, "transition_levels": [{"charges": "+2/+1", "above_valence_band_eV": 0.56, "below_conduction_band_eV": 5.72}, {"charges": "+1/0", "above_valence_band_eV": 0.81, "below_conduction_band_eV": 5.47}, {"charges": "0/-2", "above_valence_band_eV": 4.99, "below_conduction_band_eV": 1.29}]}}, "DD-RSH-CAM": {"method": {"name": "DD-RSH-CAM supercell at one k-point, with the atoms relaxed from where r²SCAN left them after a search in PBEsol, and also from where the other hybrid did, and corrected for its size, with r²SCAN's changes of energy in a larger supercell of 160 atoms", "program": "Our DFT code, after the semilocal runs in VASP 6.6.1, with our own scripts for the search, the relaxations and the size correction", "known_error": "As it's run here, against 16 measured levels of s and p elements on a site (13 in Si or Ge), this method was 0.10 eV off on average, or 10% of the gap (42% at worst), and mostly too high, where guessing mid-gap is 31% off. That passed our mark. It gave no value for 2 more. The tests of the method as it's run here weren't blind: the calculation, and our rules for which values count, were refined after results on those cases had been seen, though nothing was fitted to them. Localised holes have come out over 1 eV too deep, which for Li in MgO is over 150% of the measured depth."}, "values": {"host_band_gap_eV": 8.08, "stable_charges": [2, 1, 0, -2], "further_charges_may_be_stable": true, "transition_levels": [{"charges": "+2/+1", "above_valence_band_eV": 1.5, "below_conduction_band_eV": 6.58}, {"charges": "+1/0", "above_valence_band_eV": 2.25, "below_conduction_band_eV": 5.83}, {"charges": "0/-2", "above_valence_band_eV": 6.33, "below_conduction_band_eV": 1.75}], "capture_of_a_carrier": {"charge_before": 1, "captures": "electron", "zero_phonon_line_eV": 5.83, "relaxation_energy_eV": 1.53, "mean_phonon_energy_meV": 68, "huang_rhys_factor": 22.4, "classical_barrier_to_nonradiative_capture_eV": 3.02, "emission_peak_if_radiative_eV": 4.3, "emission_width_at_300_K_eV": 0.82}}}}, "agreement": "The functionals r²SCAN, HSE06 and DD-RSH-CAM agree that this defect can turn positive (a donor level) or negative (an acceptor level), but not on its charges: in r²SCAN it is stable at a charge of +1, 0 and −2; in HSE06 and DD-RSH-CAM at +2, +1, 0 and −2. A level counts here however deep it is, and needn't dope the crystal. Further charges may be stable in each. Of the levels that can be compared, (+1/0) differs most: r²SCAN, HSE06 and DD-RSH-CAM put it 22%, 13% and 28% of the way up their gaps, and differ by 15% of the gap. These results aren't independent: the hybrids start from r²SCAN's structures and spins, or from each other's, and try no other charge, and r²SCAN takes HSE06's band edges.", "formation_energy_from_the_elements_in_mid_gap": {"about": "The guest comes from its element at 0 K, and any atom that it replaces returns to its own, so no compound limits their chemical potentials. The Fermi level is in the middle of HSE06's gap, and each method has its own lowest charge there. The elements have r²SCAN's structures and magnetic orders in each method, but for weak moments and moves worth under 0.05 eV, and any change that r²SCAN found in a larger supercell is added in each. Unless it's noted otherwise, the r²SCAN and rev-vdW-DF2 values are VASP's, shifted by our DFT code's difference from it on single points in r²SCAN. The HSE06 value comes from the same code and supercells as its levels, with no dispersion forces. The rev-vdW-DF2 value comes from single points in VASP on r²SCAN's structures and spins, at each charge within 0.5 eV of the lowest in r²SCAN. HSE06's and rev-vdW-DF2's formation energies haven't been checked against measurements. HSE06's value rests on elemental Y, and a hybrid is poorly suited to a metal with partly filled d bands.", "r²SCAN": {"program": "VASP, shifted towards our DFT code", "charge": 0, "energy_eV": 6.52}, "HSE06": {"program": "our DFT code", "charge": 0, "energy_eV": 6.47, "by_charge_with_fermi_level_at_valence_band_top_eV": {"+2": 5.09, "+1": 5.65, "0": 6.47, "−2": 16.45}}, "rev-vdW-DF2": {"program": "VASP, shifted towards our DFT code", "charge": 0, "energy_eV": 6.29}, "agreement": {"on_the_sign": "they agree", "spread_eV": 0.23, "spread_as_percent_of_the_mean_size": 4}}, "explaining_quantities": {"about": "These are for the first supercell, and the charges that came out stable, except those whose energy is only an estimate. Each functional relaxes from the last one's structure, and stops once it's predicted to gain under 8 meV more (16 in r²SCAN, after its first step), so distances may be a few hundredths of an Å off its own minimum, or still the last one's. One k-point can split bonds that should be equal, by as much as 6% for a soft centre in a narrow gap, and so a splitting of that size doesn't show a real distortion. A guest's move off its site may be false too. Orbitals are Kohn–Sham ones at the supercell's one k-point, which misses the band edges, and count from that functional's own valence-band top with no correction for the cell's charge, so they aren't transition levels. The nearest atoms needn't all be bonded.", "host_band_edges_on_r²SCAN's_structure_with_the_mean_potentials_aligned": {"r²SCAN": {"valence_band_top_eV": 0.0, "conduction_band_bottom_eV": 5.12}, "HSE06": {"valence_band_top_eV": -0.83, "conduction_band_bottom_eV": 5.42}}, "host_static_permittivity_in_r²SCAN_principal_values": [11.2, 11.2, 11.2], "r²SCAN": {"moments_and_shares": "within VASP's atomic spheres", "nearest_atoms_of_the_replaced_atom_Å": {"O": [2.31, 2.31, 2.31, 2.31, 2.44, 2.44, 2.44, 2.44]}, "by_charge": {"+1": {"nearest_atoms_Å": {"O": [1.93, 1.97, 2.01, 2.03, 2.03, 2.98], "Al": [2.79, 3.02]}, "guest_off_its_site_Å": 0.69, "largest_move_of_a_host_atom_Å": 0.45, "percent_of_the_trapped_carrier_on_the_guest": 0}, "0": {"nearest_atoms_Å": {"O": [2.05, 2.06, 2.07, 2.07, 2.19, 2.24], "Al": [2.93, 2.94]}, "guest_off_its_site_Å": 0.48, "largest_move_of_a_host_atom_Å": 0.26, "the_cell's_moment_μB": 0, "highest_filled_orbital": {"eV": 0.24, "percent_on_the_guest": 0}, "lowest_empty_orbital": {"eV": 5.01, "percent_on_the_guest": 49}}, "-2": {"nearest_atoms_Å": {"O": [2.48, 2.49, 2.5, 2.51, 2.61, 2.62, 2.63, 2.63], "Al": [2.97, 2.98]}, "guest_off_its_site_Å": 0.01, "largest_move_of_a_host_atom_Å": 0.19, "the_cell's_moment_μB": 0, "highest_filled_orbital": {"eV": 3.18, "percent_on_the_guest": 52}, "lowest_empty_orbital": {"eV": 5.46, "percent_on_the_guest": 0}}}}, "HSE06": {"moments_and_shares": "Hirshfeld's and Voronoi's, in our DFT code", "nearest_atoms_of_the_replaced_atom_Å": {"O": [2.3, 2.3, 2.31, 2.31, 2.44, 2.44, 2.44, 2.44]}, "by_charge": {"+3": {"is_settled": false, "nearest_atoms_Å": {"O": [1.92, 1.93, 1.96, 1.96, 2.5, 2.57], "Al": [2.98, 2.98]}, "guest_off_its_site_Å": 0.69, "largest_move_of_a_host_atom_Å": 0.88, "the_cell's_moment_μB": 1, "moment_on_the_guest_μB": 0.0, "highest_filled_orbital": {"eV": -0.1, "percent_on_the_guest": 0}, "lowest_empty_orbital": {"eV": 1.87, "percent_on_the_guest": 0}}, "+2": {"nearest_atoms_Å": {"O": [1.97, 1.97, 1.99, 1.99, 2.44, 2.46, 2.85, 2.86]}, "guest_off_its_site_Å": 0.61, "largest_move_of_a_host_atom_Å": 0.77, "the_cell's_moment_μB": 0, "highest_filled_orbital": {"eV": 0.08, "percent_on_the_guest": 0}, "lowest_empty_orbital": {"eV": 5.76, "percent_on_the_guest": 1}}, "+1": {"nearest_atoms_Å": {"O": [1.93, 1.97, 2.01, 2.03, 2.03, 2.96], "Al": [2.8, 3.02]}, "guest_off_its_site_Å": 0.68, "largest_move_of_a_host_atom_Å": 0.43, "the_cell's_moment_μB": 1, "moment_on_the_guest_μB": 0.0, "highest_filled_orbital": {"eV": 0.18, "percent_on_the_guest": 0}, "lowest_empty_orbital": {"eV": 1.9, "percent_on_the_guest": 1}}, "0": {"nearest_atoms_Å": {"O": [2.04, 2.05, 2.05, 2.05, 2.21, 2.25], "Al": [2.93, 2.94]}, "guest_off_its_site_Å": 0.51, "largest_move_of_a_host_atom_Å": 0.25, "the_cell's_moment_μB": 0, "highest_filled_orbital": {"eV": 0.21, "percent_on_the_guest": 0}, "lowest_empty_orbital": {"eV": 6.24, "percent_on_the_guest": 34}}, "-2": {"nearest_atoms_Å": {"O": [2.48, 2.49, 2.5, 2.51, 2.62, 2.63, 2.63, 2.63], "Al": [2.97, 2.97]}, "guest_off_its_site_Å": 0.01, "largest_move_of_a_host_atom_Å": 0.2, "the_cell's_moment_μB": 0, "highest_filled_orbital": {"eV": 3.54, "percent_on_the_guest": 46}, "lowest_empty_orbital": {"eV": 6.62, "percent_on_the_guest": 0}}}}, "DD-RSH-CAM": {"moments_and_shares": "Hirshfeld's and Voronoi's, in our DFT code", "nearest_atoms_of_the_replaced_atom_Å": {"O": [2.3, 2.3, 2.3, 2.3, 2.46, 2.46, 2.46, 2.46]}, "by_charge": {"+3": {"is_settled": false, "nearest_atoms_Å": {"O": [1.9, 1.9, 1.93, 1.94, 2.57, 2.64], "Al": [2.96, 2.96]}, "guest_off_its_site_Å": 0.74, "largest_move_of_a_host_atom_Å": 0.91, "the_cell's_moment_μB": 1, "moment_on_the_guest_μB": 0.0, "highest_filled_orbital": {"eV": -0.07, "percent_on_the_guest": 0}, "lowest_empty_orbital": {"eV": 4.57, "percent_on_the_guest": 0}}, "+2": {"nearest_atoms_Å": {"O": [1.93, 1.93, 1.95, 1.95, 2.55, 2.57, 2.93, 2.94]}, "guest_off_its_site_Å": 0.68, "largest_move_of_a_host_atom_Å": 0.79, "the_cell's_moment_μB": 0, "highest_filled_orbital": {"eV": 0.13, "percent_on_the_guest": 0}, "lowest_empty_orbital": {"eV": 7.99, "percent_on_the_guest": 4}}, "+1": {"nearest_atoms_Å": {"O": [1.9, 1.96, 1.99, 2.02, 2.03, 2.98], "Al": [2.79, 2.99]}, "guest_off_its_site_Å": 0.74, "largest_move_of_a_host_atom_Å": 0.45, "the_cell's_moment_μB": 1, "moment_on_the_guest_μB": 0.0, "highest_filled_orbital": {"eV": 0.17, "percent_on_the_guest": 0}, "lowest_empty_orbital": {"eV": 4.61, "percent_on_the_guest": 1}}, "0": {"nearest_atoms_Å": {"O": [1.94, 1.95, 1.97, 1.97, 2.39, 2.47], "Al": [2.96, 3.0]}, "guest_off_its_site_Å": 0.67, "largest_move_of_a_host_atom_Å": 0.3, "the_cell's_moment_μB": 0, "highest_filled_orbital": {"eV": 0.26, "percent_on_the_guest": 0}, "lowest_empty_orbital": {"eV": 8.16, "percent_on_the_guest": 30}}, "-2": {"nearest_atoms_Å": {"O": [2.48, 2.49, 2.5, 2.51, 2.65, 2.66, 2.66, 2.66], "Al": [2.97, 2.99]}, "guest_off_its_site_Å": 0.01, "largest_move_of_a_host_atom_Å": 0.2, "the_cell's_moment_μB": 0, "highest_filled_orbital": {"eV": 4.07, "percent_on_the_guest": 49}, "lowest_empty_orbital": {"eV": 8.43, "percent_on_the_guest": 0}}}}}, "structure": {"host": {"relaxed_in": "r²SCAN", "relaxed_by": "our DFT code", "cell": {"a": 12.01}, "sites": [["Y", "24c", 0.125, 0, 0.25], ["Al", "16a", 0, 0, 0], ["Al", "24d", 0.375, 0, 0.25], ["O", "96h", 0.0307, 0.0504, 0.649]], "starting_structure": "a measured one from the Crystallography Open Database"}, "defect_in_r²SCAN": {"supercell_vectors_Å": [[6.005, 6.005, -6.005], [6.005, 6.005, 6.005], [6.005, -6.005, -6.005]], "the_16_nearest_atoms_from_the_guest_by_charge_Å": {"+1": [["O", 0.09, 0.12, 1.92], ["O", -1.77, -0.75, 0.44], ["O", 1.49, 0.84, -1.06], ["O", -0.55, 1.95, -0.15], ["O", 1.43, -1.44, 0.1], ["Al", 2.71, -0.36, -0.55], ["O", -2.26, 0.35, -1.91], ["Al", 1.28, 2.68, -0.54], ["Al", -1.71, -0.29, 2.48], ["O", 0.0, -0.69, -3.03], ["Al", 1.34, 1.21, 2.53], ["O", -0.53, -2.94, -0.94], ["O", 1.87, 2.3, 1.24], ["Al", -3.2, -0.33, -0.53], ["Al", -1.76, 2.66, 0.97], ["Y", 1.27, -1.85, 2.48]], "0": [["O", 1.67, 0.82, -0.87], ["O", -1.66, -0.88, 0.84], ["O", 0.3, 0.1, 2.04], ["O", -0.28, 2.05, 0.11], ["O", -1.62, 0.26, -1.46], ["O", 1.65, -1.48, 0.27], ["Al", -2.88, -0.35, -0.35], ["Al", 2.9, -0.37, -0.33], ["O", 0.32, -0.73, -2.92], ["O", -0.3, -2.92, -0.72], ["Al", 1.5, 2.67, -0.32], ["Al", -1.48, -0.33, 2.68], ["Al", -1.52, 2.68, 1.2], ["Al", 1.54, 1.19, 2.69], ["O", -2.11, 1.45, 2.32], ["O", 2.13, 2.31, 1.46]], "-2": [["O", -2.0, -0.66, 1.3], ["O", -2.01, 0.67, -1.31], ["O", 2.03, -1.3, 0.66], ["O", 2.03, 1.31, -0.67], ["O", -0.26, -2.57, -0.38], ["O", 0.28, 0.38, 2.58], ["O", -0.26, 2.59, 0.37], ["O", 0.28, -0.37, -2.59], ["Al", -2.97, 0.0, 0.0], ["Al", 2.98, 0.01, 0.0], ["Al", -1.5, 0.0, 3.0], ["Al", 1.51, -2.99, 0.0], ["Al", -1.5, 0.01, -3.0], ["Al", 1.51, 3.0, -0.01], ["Y", -1.48, -2.94, 1.47], ["Y", 1.49, -1.47, 2.94]]}}}, "notes": {"on all the methods": ["Charges from +4 to −2 were calculated, in a supercell of 80 atoms whose images lie 10.4 Å apart. There, at one mean-value k-point, away from Γ, VASP relaxed 83 defect structures with PBEsol, and then, with r²SCAN, the best at each charge that the defect held. A relaxation stops, often at its first step in the second functional, once it is predicted to gain under 4 meV more in the first or 8 meV in the second (16 after its first step), and that gain is counted. One that runs out of steps may have up to 50 meV left. The size correction (after Kumagai and Oba) uses a static permittivity of 11.2. Of the structures in PBEsol, 44 began from random distortions, at charges of +3, +2, 0, −1 and −2, and 18 of these came to no usable end. Where PBEsol left other forms near the best there, the lowest few were relaxed in r²SCAN too. Last, four in PBEsol began from the best structure of a nearby charge. That stage found no clearly lower state that is counted.", "An electron that might trap itself beside it wasn't sought.", "Only the nearest neighbours are listed, so longer bonds may be left out.", "Every value leaves out spin–orbit coupling, which in r²SCAN hardly changes the host's gap.", "The host was relaxed with its symmetry kept. On a coarser k-mesh that both codes took, VASP's gap with the supercell's PAW files differs from our DFT code's in HSE06 by +0.012 eV (+0.2%).", "DD-RSH-CAM's share of exact exchange comes from the electronic permittivity in r²SCAN, and wasn't made self-consistent. Fitted to the screening in the random-phase approximation on r²SCAN's bands, its inverse range is 1.45 Å⁻¹.", "The search can still miss a lower structure. In 91 settled defects of a random sample, twelve further random starting structures at each charge that they held lowered the least energy at some Fermi level by over 0.1 eV in 11, in r²SCAN's first supercell. The median of those falls was 0.4 eV (17% of the gap), and the largest 1.9 eV. Counting unstable charges too, 27 of 424 states fell by over 0.1 eV. This record's values include no such further random structures.", "To scale any error here, 0.1 eV is 1.6% of this crystal's gap in HSE06. The tests and other runs of ours that the methods' notes cite mostly used earlier builds of the programs."], "on r²SCAN": ["Aligned by the mean electrostatic potential, HSE06's valence-band top lies 0.83 eV below r²SCAN's, and its conduction-band bottom 0.31 eV above r²SCAN's, whose gap is 5.12 eV with the supercell's settings. Unless it is said below, a deep level stays put while those edges move, so its depth changes by that edge's shift.", "With r²SCAN, VASP also relaxed the states that are stable or nearly so in a larger supercell, of 160 atoms whose images lie 12.0 Å apart, and corrected them likewise. That changed their energies by −0.08 eV at +2, −0.03 eV at +1 with the hole trapped, 0.00 eV at 0, 0.00 eV at −1 and −0.05 eV at −2. The results include those changes, while the structures and the relaxation that follows a capture are the first cell's. Any other charge takes the change of the nearest one that was repeated without a trapped carrier. Counting from the valence-band top, the first cell alone gave (+1/0) at 1.36 eV; (0/−2) at 5.05 eV.", "At the level (+1/0) the hole is localised on a single O (one with 2 Al, 1 Ga and 1 Y neighbours). Its energy is taken from the orbital that it empties, in the distorted cell with that orbital filled, since r²SCAN would spread it out, and moves with the valence-band top from r²SCAN to HSE06. The level (0/−2) takes more than one electron at once, but there the charge −1 lies 0.07 eV higher, so near that a negative U isn't shown.", "At a charge of 0, it has 6 O at 2.05 to 2.24 Å, where Y had 8 O at 2.31 to 2.44 Å (of which 2 O are now 3.02 Å away), and lies 0.5 Å off the site. At a charge of −2, it has 8 O at 2.48 to 2.63 Å and 2 Al at 2.97 Å, where Y had 8 O at 2.31 to 2.44 Å and 2 Al at 3.00 Å. At a charge of +1 the defect has the localised hole. 75% of its orbital is on one O. The O's 2 bonds to Al, of 1.79 to 1.97 Å, change by between −0.02 and +0.01 Å, its bond to Ga, of 2.19 Å, lengthens by 0.79 Å, and its bond to Y, of 2.43 Å, lengthens by 0.04 Å. The O moves 0.52 Å relative to those neighbours.", "At a charge of +2 it or the atoms near it can rearrange, but the best such structure that was found misses being stable by 0.21 eV where it comes nearest: it has 6 O at 2.01 to 2.38 Å, where Y had 8 O at 2.31 to 2.44 Å (of which 2 O are now 2.80 Å away), and lies 0.6 Å off the site, and 2 O atoms have moved 0.7 Å off their sites, and two O have formed a bond of 1.52 Å.", "At a charge of +1 the defect can capture an electron from the conduction-band bottom, which frees 4.87 eV. The atoms then move, by 4.0 amu^½ Å in mass-weighted distance, and give 1.35 eV to phonons, so the emission peaks at 3.51 eV. Of that relaxation, 0.41 eV is the correction for the cell's size, mostly for the ions' polarisation beyond it. The motion and its forces are only those within the cell. By the forces that set off that motion, the phonons' mean energy is 64 meV, and so the Huang–Rhys factor is 21. That makes the band 0.70 eV wide at half its height in the cold, and 0.76 eV at 300 K. The two states' parabolas cross 2.3 eV up, which is the classical barrier to capture without light. Any error in HSE06's gap passes into these energies. Stiff modes rule the phonons' mean energy, so the Huang–Rhys factor is a lower bound. The electron is taken from its band's edge, though by this method it first traps itself in this crystal, by perhaps 0.25 eV, which would lower the zero-phonon line by as much. In our tests of an earlier version of this method in GaN, emission peaks were 0.15 to 0.9 eV too low, or 4 to 26% of its gap.", "These further numbers aren't settled. A state at a charge of +3 isn't counted, since this method can't put a further, loosely held hole on the same footing as the trapped first one. If it is counted, then by r²SCAN's own states, at +4, +3, +2, +1, 0, −1 and −2, without the trapped one, (+3/+2) lies 0.13 eV above the valence-band top.", "By this method a hole also traps itself in the perfect crystal, by 0.66 eV, so no more than the rest of its depth binds it to the defect.", "O₂ is taken as no richer than at 1000 K and 1 bar, and all else is at 0 K. With the Fermi level less than 0.37 eV below the conduction-band bottom its energy is below zero, so it would form until it had pushed the Fermi level back.", "HSE06 often makes so wide a gap too narrow, by a few tenths of an eV or, in the widest, by over 2 eV, so levels may lie further from one edge or both than is given, and one just inside the true gap may be missed. The edges' error also passes into the formation energies of charged states, and of those with a shallow or localised carrier.", "The chemical potentials rest on energies at 0 K in r²SCAN, by our DFT code, of the elements, the host and any competing phases, each relaxed within its symmetry and searched for lower magnetic states in small cells. Those phases were picked from lists of known and predicted crystals by earlier calculations and learned potentials' estimates, so one may have been missed. Unmeasured cells that seem to be only the host with a little of the guest weren't counted.", "The formation energy depends only on the difference between the two chemical potentials, and other pairs may give the same.", "The potentials depend on a compound of which our lists have no measured structure. If it isn't really so stable, the defect would usually cost less."], "on HSE06": ["Our DFT code then relaxed the perfect cell and eight of the defect's structures in HSE06, on the same lattice. The perfect cell's atoms moved by up to 0.01 Å, which gained 0.02 eV, and the defect's structures were given the same moves beforehand. The valence-band top and the gap of 6.28 eV are HSE06's by our DFT code for the crystal's own cell, whose atoms were relaxed likewise, but on a k-mesh and with its symmetry kept. That widened the gap by 0.03 eV.", "At a charge of +3, some of the holes are in a bond between the host's own O atoms. In HSE06 the lowest such bond that we found in the perfect crystal, calculated likewise, has its own level (+2/0) 0.34 eV above the valence-band top. The defect's state in HSE06 lies 0.13 eV higher than it would with such holes in such bonds far away (by that bond's energy in the first supercell), so that method counts no charge from +3 up. Whether a charge more positive than +2 is stable isn't known.", "At each structure's end our DFT code searched for a lower electronic state, with the net spin free. The atoms were held in that search, so it can miss a state that is lower only once they have moved. For the states that count it found none more than 0.03 eV lower.", "At a charge of 0 the defect was also relaxed from the structure and spin that it has in DD-RSH-CAM, which gave no clearly lower state that it holds tightly.", "With r²SCAN, VASP also relaxed the states that are stable or nearly so in a larger supercell, of 160 atoms whose images lie 12.0 Å apart, and corrected them likewise. That changed their energies by −0.08 eV at +2, −0.03 eV at +1, 0.00 eV at 0, 0.00 eV at −1 and −0.05 eV at −2. HSE06 wasn't run in that cell, and its energies at those charges are given the same changes. Any other charge takes the change of the nearest one that was repeated without a trapped carrier. Where its own hole is spread and not trapped, that state takes the change of the one without it.", "As the Fermi level rises through the gap, the defect's charge seems to go from +3 to +2, then +1, then 0, then −2. (+3/+2) isn't settled, and came out 0.05 eV above the valence-band top and 6.23 eV below the conduction-band bottom. (+2/+1) lies 0.56 eV above the valence-band top and 5.72 eV below the conduction-band bottom. (+1/0) lies 0.81 eV above the valence-band top and 5.47 eV below the conduction-band bottom. (0/−2) lies 4.99 eV above the valence-band top and 1.29 eV below the conduction-band bottom. It takes more than one electron at once (negative U), and there the charge −1 lies 0.13 eV higher.", "Counting from the valence-band top, the study from r²SCAN's energies, in HSE06's gap of 6.25 eV on r²SCAN's structure, has (+1/0) at 1.38 eV; (0/−2) at 5.02 eV. That study's energy at a charge of +1 isn't plain r²SCAN's, whose self-interaction tends to spread a carrier. The trapped hole's energy is taken from its orbital, as calculated in the same structure without that carrier.", "At a charge of 0, it has 6 O at 2.04 to 2.25 Å, where Y had 8 O at 2.30 to 2.44 Å (of which 2 O are now 3.06 Å away), and lies 0.5 Å off the site. At a charge of +1, with one unpaired electron and 74% of the atoms' spin on one O, it has 5 O at 1.93 to 2.03 Å, where Y had 8 O at 2.30 to 2.44 Å (of which 3 O are now 2.96 to 3.14 Å away), and lies 0.7 Å off the site. At a charge of +2, it has 6 O at 1.97 to 2.46 Å, where Y had 8 O at 2.30 to 2.44 Å (of which 2 O are now 2.86 Å away), and lies 0.6 Å off the site, and 2 O atoms have moved 0.8 Å off their sites, and two O have formed a bond of 1.46 Å. At a charge of −2, it has 8 O at 2.48 to 2.63 Å and 2 Al at 2.97 Å, where Y had 8 O at 2.30 to 2.44 Å and 2 Al at 3.00 Å. At a charge of +3, with one unpaired electron and 86% of the atoms' spin on two O, it has 5 O at 1.92 to 2.50 Å, where Y had 8 O at 2.30 to 2.44 Å (of which 3 O are now 2.57 to 3.04 Å away), and lies 0.7 Å off the site, and 2 O atoms have moved 0.9 Å off their sites, and two O have formed a bond of 1.31 Å.", "The defect's own relaxation in HSE06 gained 0.25 eV at +3, 0.09 eV at +2, 0.02 eV at +1, 0.02 eV at 0, 0.01 eV at −1 and 0.01 eV at −2. With self-interaction taken out, the study in r²SCAN traps a hole 1.38 eV from the valence-band top, at a charge of +1. Methods can differ by half an eV or more on such a carrier, even on one structure.", "The following capture's numbers are only for information, and aren't settled, since one of its two states isn't counted as stable. At a charge of −2 the defect can capture a hole from the valence-band top, which frees 4.86 eV. The atoms then move, by 3.7 amu^½ Å in mass-weighted distance, and give 1.38 eV to phonons, so the emission peaks at 3.47 eV. Of that relaxation, 0.42 eV is the correction for the cell's size, mostly for the ions' polarisation beyond it. The motion and its forces are only those within the cell. By the forces that set off that motion, the phonons' mean energy is 55 meV, and so the Huang–Rhys factor is 25. That makes the band 0.65 eV wide at half its height in the cold, and 0.73 eV at 300 K. The two states' parabolas cross 2.2 eV up, which is the classical barrier to capture without light. Any error in HSE06's gap passes into these energies. This capture is at the level (−1/−2), 4.86 eV above the valence-band top and 1.43 eV below the conduction-band bottom. That isn't among the levels above, since the state at a charge of −1 misses being stable by 0.13 eV where it comes nearest. In that state, with one unpaired electron and 48% of the atoms' spin on one Ga, it has 6 O at 2.17 to 2.47 Å, where Y had 8 O at 2.30 to 2.44 Å (of which 2 O are now 2.93 Å away), and lies 0.4 Å off the site.", "That near the valence-band top, and at so high a charge, (+3/+2) may not lie in the gap at all, given the error of the correction for the cell's size.", "In the study in r²SCAN, the last hole at a charge of +2 is bound hardly more deeply, if at all, than one that traps itself in the perfect crystal, which gains 0.66 eV with its self-interaction avoided. So it may belong or pass to the host, and that charge may not be stable. HSE06 often makes so wide a gap too narrow, by a few tenths of an eV or, in the widest, by over 2 eV, so levels may lie further from one edge or both than is given, and one just inside the true gap may be missed.", "The search can miss holes that are trapped on separate anions, and the hybrid was given a further start for them only where its notes say so, on one choice of atoms. So a state with several holes may lie lower than any here, by some tenths of an eV or more, which would move or add levels on the valence band's side.", "At a charge of +2, some of the holes are in a bond between the host's own O atoms. In HSE06 the lowest such bond that we found in the perfect crystal, calculated likewise, has its own level (+2/0) 0.34 eV above the valence-band top. To move two of the defect's holes into one far away would cost 0.68 eV at +2.", "This Ga has no valence electron left to give once the defect's charge is 0, so at +2 the further holes are on the host's atoms."], "on DD-RSH-CAM": ["Our DFT code then relaxed the perfect cell and eight of the defect's structures in DD-RSH-CAM, on the same lattice. The perfect cell's atoms moved by up to 0.02 Å, which gained 0.08 eV, and the defect's structures were given the same moves beforehand. The valence-band top and the gap of 8.08 eV are DD-RSH-CAM's by our DFT code for the crystal's own cell, whose atoms were relaxed likewise, but on a k-mesh and with its symmetry kept. That widened the gap by 0.01 eV. DD-RSH-CAM's share of exact exchange falls from 100% at short range to 29% at long range, which is the inverse of the crystal's electronic permittivity, and is half way between at 0.3 Å.", "At a charge of +3, some of the holes are in a bond between the host's own O atoms. In DD-RSH-CAM the lowest such bond that we found in the perfect crystal, calculated likewise, has its own level (+2/0) 1.56 eV above the valence-band top. The defect's state in DD-RSH-CAM lies 0.29 eV higher than it would with such holes in such bonds far away (by that bond's energy in the first supercell), so that method counts no charge from +3 up. Whether a charge more positive than +2 is stable isn't known.", "At each structure's end our DFT code searched for a lower electronic state, with the net spin free. The atoms were held in that search, so it can miss a state that is lower only once they have moved. For the states that count it found none more than 0.03 eV lower.", "At a charge of 0 the defect was also relaxed from the structure and spin that it has in HSE06, which gave no clearly lower state that it holds tightly.", "With r²SCAN, VASP also relaxed the states that are stable or nearly so in a larger supercell, of 160 atoms whose images lie 12.0 Å apart, and corrected them likewise. That changed their energies by −0.08 eV at +2, −0.03 eV at +1, 0.00 eV at 0, 0.00 eV at −1 and −0.05 eV at −2. DD-RSH-CAM wasn't run in that cell, and its energies at those charges are given the same changes. Any other charge takes the change of the nearest one that was repeated without a trapped carrier. Where its own hole is spread and not trapped, that state takes the change of the one without it.", "As the Fermi level rises through the gap, the defect's charge seems to go from +3 to +2, then +1, then 0, then −2. (+3/+2) isn't settled, and came out 1.39 eV above the valence-band top and 6.69 eV below the conduction-band bottom. (+2/+1) lies 1.50 eV above the valence-band top and 6.58 eV below the conduction-band bottom. (+1/0) lies 2.25 eV above the valence-band top and 5.83 eV below the conduction-band bottom. (0/−2) lies 6.33 eV above the valence-band top and 1.75 eV below the conduction-band bottom. It takes more than one electron at once (negative U), and there the charge −1 lies 0.14 eV higher.", "Counting from the valence-band top, the study from r²SCAN's energies, in HSE06's gap of 6.3 eV, has (+1/0) at 1.38 eV; (0/−2) at 5.02 eV. That puts (+1/0) 4.87 eV and (0/−2) 1.23 eV below HSE06's conduction-band bottom. That study's energy at a charge of +1 isn't plain r²SCAN's, whose self-interaction tends to spread a carrier. The trapped hole's energy is taken from its orbital, as calculated in the same structure without that carrier.", "At a charge of 0, it has 6 O at 1.94 to 2.47 Å, where Y had 8 O at 2.30 to 2.46 Å (of which 2 O are now 3.22 Å away), and lies 0.7 Å off the site. At a charge of +1, with one unpaired electron and 83% of the atoms' spin on one O, it has 5 O at 1.90 to 2.03 Å, where Y had 8 O at 2.30 to 2.46 Å (of which 3 O are now 2.98 to 3.24 Å away), and lies 0.7 Å off the site. At a charge of +2, it has 4 O at 1.94 Å, where Y had 8 O at 2.30 to 2.46 Å (of which 4 O are now 2.55 to 2.94 Å away), and lies 0.7 Å off the site, and 2 O atoms have moved 0.8 Å off their sites, and two O have formed a bond of 1.45 Å. At a charge of −2, it has 8 O at 2.48 to 2.66 Å and 2 Al at 2.98 Å, where Y had 8 O at 2.30 to 2.46 Å and 2 Al at 3.00 Å. At a charge of +3, with one unpaired electron and 92% of the atoms' spin on two O, it has 4 O at 1.90 to 1.94 Å, where Y had 8 O at 2.30 to 2.46 Å (of which 4 O are now 2.57 to 3.10 Å away), and lies 0.7 Å off the site, and 2 O atoms have moved 0.9 Å off their sites, and two O have formed a bond of 1.28 Å.", "The defect's own relaxation in DD-RSH-CAM gained 0.67 eV at +3, 0.28 eV at +2, 0.07 eV at +1, 0.09 eV at 0, 0.07 eV at −1 and 0.01 eV at −2. With self-interaction taken out, the study in r²SCAN traps a hole 1.38 eV from the valence-band top, at a charge of +1. Methods can differ by half an eV or more on such a carrier, even on one structure.", "At a charge of +1 the defect can capture an electron from the conduction-band bottom, which frees 5.83 eV. The atoms then move, by 3.7 amu^½ Å in mass-weighted distance, and give 1.53 eV to phonons, so the emission peaks at 4.30 eV. Of that relaxation, 0.41 eV is the correction for the cell's size, mostly for the ions' polarisation beyond it. The motion and its forces are only those within the cell. By the forces that set off that motion, the phonons' mean energy is 68 meV, and so the Huang–Rhys factor is 22. That makes the band 0.76 eV wide at half its height in the cold, and 0.82 eV at 300 K. The two states' parabolas cross 3.0 eV up, which is the classical barrier to capture without light. Any error in DD-RSH-CAM's gap passes into these energies. Stiff modes rule the phonons' mean energy, so the Huang–Rhys factor is a lower bound. This hybrid's light, as it's calculated here, wasn't checked against measurement.", "In the study in r²SCAN, the last hole at a charge of +2 is bound hardly more deeply, if at all, than one that traps itself in the perfect crystal, which gains 0.66 eV with its self-interaction avoided. So it may belong or pass to the host, and that charge may not be stable. In our tests on oxides of Zn, Cd or main-group metals, DD-RSH-CAM's gap was usually wider than the measured one, in nine of them by 0.7 eV on average. So this gap may be too wide, and levels may lie nearer one edge or both than is given.", "The search can miss holes that are trapped on separate anions, and the hybrid was given a further start for them only where its notes say so, on one choice of atoms. So a state with several holes may lie lower than any here, by some tenths of an eV or more, which would move or add levels on the valence band's side.", "At a charge of +2, some of the holes are in a bond between the host's own O atoms. In DD-RSH-CAM the lowest such bond that we found in the perfect crystal, calculated likewise, has its own level (+2/0) 1.56 eV above the valence-band top. To move two of the defect's holes into one far away would cost 0.63 eV at +2.", "This Ga has no valence electron left to give once the defect's charge is 0, so at +2 the further holes are on the host's atoms."]}, "run_times": ["HSE06 single point, with a search for lower states, in our DFT code, 2 runs (80 atoms): 205 to 686 s each on 8 vCPUs (AMD EPYC, Intel Xeon).", "HSE06 relaxation, with a search for lower states, in our DFT code, 10 runs (80 atoms): 130 to 2,361 s each on 8 vCPUs (AMD EPYC, Intel Xeon).", "HSE06 band edges of the host in our DFT code (80 atoms): 66 s on 16 vCPUs (AMD EPYC).", "HSE06 relaxation of the host's own cell in our DFT code (80 atoms): 94 s on 8 vCPUs (AMD EPYC).", "HSE06 band edges of the host in our DFT code (80 atoms): 434 s on 8 vCPUs (Intel Xeon).", "DD-RSH-CAM single point, with a search for lower states, in our DFT code, 2 runs (80 atoms): 325 to 486 s each on 8 vCPUs (AMD EPYC, Intel Xeon).", "DD-RSH-CAM relaxation, with a search for lower states, in our DFT code, 9 runs (80 atoms): 237 to 6,449 s each on 8 vCPUs (AMD EPYC, Intel Xeon).", "DD-RSH-CAM band edges of the host in our DFT code (80 atoms): 80 s on 16 vCPUs (AMD EPYC).", "DD-RSH-CAM relaxation of the host's own cell in our DFT code (80 atoms): 570 s on 8 vCPUs (Intel Xeon).", "DD-RSH-CAM band edges of the host in our DFT code (80 atoms): 540 s on 8 vCPUs (Intel Xeon).", "HSE06 single point of a reference in our DFT code, 2 runs (2 to 4 atoms): 32 to 37 s each on 8 vCPUs (AMD EPYC).", "r²SCAN single point, with a search for lower states, in our DFT code, 4 runs (80 atoms): 45 to 148 s each on 8 vCPUs (AMD EPYC, Intel Xeon).", "r²SCAN single point of a reference in our DFT code, 2 runs (2 to 4 atoms): 4 to 11 s each on 8 vCPUs (AMD EPYC, Intel Xeon).", "G₀W₀ of the host in our DFT code (80 atoms): 156 s on 16 vCPUs (Intel Xeon).", "G₀W₀ of a doped supercell in our DFT code, 2 runs (80 atoms): 47 to 61 s each on 16 vCPUs (AMD EPYC)."]}